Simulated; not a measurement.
{"formula": "NaTl2InF6", "space_group": "Fm-3m", "property": "spin–orbit splittings at the band edges", "method": {"name": "r²SCAN with spin–orbit coupling", "program": "dft", "known_error": "In our tests on 11 semiconductors with no atom heavier than tellurium, r²SCAN's split-off energies were typically 5% under the measured ones (in Carrier and Wei, arXiv:cond-mat/0403409), while its gaps are usually too narrow, and its spin splittings have had only one test against measurement (Sakano et al., arXiv:1205.3005)."}, "notes": ["The bands, and so the gap, were made self-consistent with spin–orbit coupling, with no atom moved.", "The crystal has an inversion, which with time reversal keeps every level twofold, so no band's spins are split.", "The remaining notes are on the crystal's structure and ground state.", "Without spin–orbit coupling, the gap in r²SCAN of a halide of Tl or Pb is typically about 10% too narrow.", "With spin–orbit coupling a gap in r²SCAN is usually too narrow, so it needn't be nearer the real one than the gap without."], "values": {"r²SCAN_gap_without_the_coupling_eV": 4.77, "r²SCAN_gap_with_the_coupling_eV": 4.58, "valence_top_at": "X", "conduction_bottom_at": "X", "valence_spin_splitting_meV": 0, "valence_spin_splitting_coefficient_α_eV_Å": 0, "conduction_spin_splitting_meV": 0, "conduction_spin_splitting_coefficient_α_eV_Å": 0}, "structure": {"cell": {"a": 8.649}, "sites": [["Na", "4a", 0, 0, 0], ["Tl", "8c", 0.25, 0.25, 0.25], ["In", "4b", 0.5, 0.5, 0.5], ["F", "24e", 0.2598, 0, 0]], "relaxed_in": "r²SCAN", "starting_structure": "a calculated one from the Materials Project"}, "ground_state": {"method": "r²SCAN", "program": "dft", "energy_above_hull_meV_per_atom": 0, "magnetic_order": "none"}, "notes_on_the_results": {"notes": ["Without the coupling, neither edge is a threefold level that lies clear of the other bands, so no split-off energy is given."]}, "run_times": {"this_property": ["r²SCAN+SOC single point with band energies (10 atoms, 4×4×4 k-mesh, with a search for the band edges over many further k-points): 5 s on 16 vCPUs (AMD EPYC)."]}}